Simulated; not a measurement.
{"formula": "Sc8N5", "space_group": "R-3m", "property": "plasma frequency and Fermi velocity", "method": {"name": "r²SCAN", "program": "The DFT code and BoltzTraP2 26.3.1", "known_error": "In our tests on 28 metals, its plasma frequencies missed the measured ones by 13% in the median and were mostly too high, most of all in the magnets Fe and FeSn, at 1.7 and 2.6 times the measured."}, "notes": ["BoltzTraP2 interpolated the bands from 728 irreducible k-points. The sums over the Fermi surface are at 300 K, without spin–orbit coupling. The plasma frequency is Drude's, unscreened. All electrons are taken to have one mean free path λ, which isn't calculated. Correlations that make electrons heavier are left out."], "values": {"plasma_frequency_eV": 3.03, "rms_fermi_velocity_1e5_m_per_s": 3.23, "resistivity_times_mean_free_path_1e-16_ohm_m2": 18.7, "lowest_plasma_frequency_eV": 1.11, "highest_plasma_frequency_eV": 3.62, "resistivity_times_mean_free_path_along_best_axis_1e-16_ohm_m2": 13.0, "resistivity_times_mean_free_path_along_worst_axis_1e-16_ohm_m2": 151}, "structure": {"cell": {"a": 3.213, "c": 63.502}, "sites": [["Sc", "6c", 0, 0, 0.0593], ["Sc", "6c", 0, 0, 0.1895], ["Sc", "6c", 0, 0, 0.3137], ["Sc", "6c", 0, 0, 0.4388], ["N", "3a", 0, 0, 0], ["N", "6c", 0, 0, 0.1247], ["N", "6c", 0, 0, 0.3751]], "relaxed_in": "r²SCAN", "starting_structure": "a calculated one, made by putting other elements into a structure from the Materials Project or the Crystallography Open Database and relaxing it with the learned potential PET-OMat"}, "ground_state": {"method": "r²SCAN", "program": "dft", "energy_above_hull_meV_per_atom": 28, "magnetic_order": "none"}, "notes_on_the_results": {"notes": ["The plasma frequency is 3.62 eV in the ab plane and 1.11 along c, with a root mean square of 3.03.", "The resistivity times λ is 13.0 × 10⁻¹⁶ Ω m² in the ab plane and 151 along c, with a harmonic mean of 18.7."]}, "run_times": {"this_property": ["r²SCAN single point with band energies, 7 runs (13 atoms, 361 k-points): from 7 s (bands at 52 k-points) to 27 s (bands at 728 k-points) on 16 vCPUs, summing to 1.8 min.", "BoltzTraP2, band interpolation and Boltzmann transport, 4 runs (13 atoms, 6 bands): from 3 s (52 irreducible k-points) to 6 s (728 irreducible k-points) on 4 vCPUs (AMD EPYC), summing to 15 s.", "Together these used 29 vCPU-minutes."]}}